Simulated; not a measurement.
{"fragment": "CH", "formula": "CH", "covered_by": "CH*, 6 in the cell, or 5.8 a nm²", "face": "Ir(111)", "about": "Part of a network of reactions for the thermal atomic layer deposition of Ir on itself. The slab was cut from the crystal at rev-vdW-DF2's lattice (a = 3.859 Å), and is 11.1 Å thick, with its lowest 67% of atoms held. In rev-vdW-DF2's tests of this slab with Cl, CO and an adatom, a finer k-mesh than the energies' moved an energy of adsorption by up to 0.02 eV (1.0%), a wider cell (where the site was the same) by 0.05 eV (2.3%), and more held layers by 0.06 eV (2.9%), where the percentages are of those energies' mean size.", "method": "Plane-wave PAW DFT in our DFT code. rev-vdW-DF2 made the structures and vibrations, from starts that learned potentials proposed, and r²SCAN+rVV10, optB88-vdW and RPBE are single points on those structures. optB88-vdW is close kin to rev-vdW-DF2, so their agreement shows little. RPBE has no dispersion, so it binds large fragments too weakly, to the slab and to each other. A star marks what is adsorbed. Energies are electronic, with no zero-point energy unless they say so. PET-MAD ran with D3 dispersion. The slab is Ir96, with its lowest 64 atoms held, in a cell of 1.03 nm² by 27.5 Å, with a dipole correction. Its k-mesh is 2×2 shifted for structures and 3×3 shifted for energies, which are extrapolated from a Gaussian smearing of 0.2 eV. Each energy had a search for lower electronic states. rev-vdW-DF2's also tested for a magnet, and the other methods have spin only where it found one. In a bond or a structure the slab's atoms are marked (s) and the layer's (l), and z is from the slab's highest atom under the layer alone. Atoms count as bonded within 1.22 times the sum of their covalent radii plus 0.1 Å, and hollows of different stacking aren't told apart. Wavenumbers are with the slab held still, so by the reduced mass the stretch of a bond to one of its atoms is too low, by up to about half where that atom is much the lighter. The layer is held still too, so the stretch of a heavy atom's bond to one of its light atoms can be several times too low. The layer's copies are spectators, and whatever the equation names is added to them. Every structure has that same count, which stay whole on the slab but are arranged anew, and its energy is taken against the layer alone, as its own search arranged it, which needn't be the lowest way. What is added can squeeze the spectators into the rest of a small cell, which can cost more than on a wide face at this coverage. Only a metal atom that is added, bare or in a complex, may bond to spectators, and not if one of its ligands is their like. Any other bond to one counts as another species, and so as another step. Whether such a layer would form, or last at a process's temperature, isn't tested here.", "the_layer_alone_in_rev-vdW-DF2": {"copies_by_their_bonds": {"C to 3 Ir": 6}}, "known_errors": ["Against 9 binding energies of H, O and small molecules on Ru, Rh and Ir, derived from measurements, the mean absolute error was 0.33 eV (29% of the mean size) in rev-vdW-DF2, 0.49 (43%) in r²SCAN+rVV10, 0.33 (29%) in optB88-vdW and 0.29 (25%) in RPBE. In rev-vdW-DF2, all of them were too strong. RPBE's error is mostly that of NH₃ and two alkanes, which it binds too weakly or not at all. In rev-vdW-DF2, 7 differences between them of over 0.2 eV (0.61 on average) were 25% off, and 100% had the right sign. So rev-vdW-DF2 missed our pass mark (0.2 eV and 25%, with differences under 50% off and 85% right in sign). Trends between faces are barely tested. No measured case had a halogen, a precursor or a large ligand, or was on Mo or a compound.", "That check is of clean faces. Among spectators only two values were checked, water's binding among O on Ru and CO's barrier to burning among O on Rh (with 0.44 of a layer, against the measured 0.5), and the mean absolute error was 0.18 eV (20% of the mean size) in rev-vdW-DF2, 0.33 (37%) in r²SCAN+rVV10, 0.18 (21%) in optB88-vdW and 0.27 (30%) in RPBE. These are too few for a pass.", "A lower arrangement may exist. A fragment that is no step's reactant has seldom had such a start.", "Of 161 random states and tops on covered faces, a search twice as long from another seed found one lower by over 0.1 eV for 29 (18%), by 1.12 eV at most, and only a higher one for 25. It found one for 1 of the 2 that had none.", "In 14 random cases with no spin in the narrower cells, VASP's r²SCAN+rVV10 gave the saddles' heights over their two ends within 0.008 eV of this program's on average (1.0% of their mean size), and 0.04 eV at worst."], "search": "The learned potential PET-MAD relaxed 56 starts, and then 32 changes to the lowest. Another learned potential relaxed the lowest again. DFT relaxed 5 of the proposed structures.", "reaction": "CH4(g) → CH* + 1.5 H2(g)", "its_energy_eV": {"covered": {"rev-vdW-DF2": 0.82, "r²SCAN+rVV10": 0.83, "optB88-vdW": 0.88, "RPBE": 1.18, "range": "0.36 eV, 39% of their mean size (0.06 eV without RPBE)", "signs": "agree"}, "clean": {"rev-vdW-DF2": 0.41, "r²SCAN+rVV10": 0.41, "optB88-vdW": 0.49, "RPBE": 0.82}}, "rise_from_the_clean_face_eV": {"rev-vdW-DF2": 0.41, "r²SCAN+rVV10": 0.41, "optB88-vdW": 0.39, "RPBE": 0.35, "range": "0.06 eV, 15% of their mean size (0.02 eV without RPBE)", "signs": "agree"}, "in_rev-vdW-DF2": {"bonded": "C to 3 Ir", "bonded_on_the_clean_face": "C to 3 Ir", "bonds_to_the_slab_Å": {"C1–Ir(s)": [2.01, 2.01, 2.03]}, "own_bonds_Å": {"C1–H2": 1.1}, "bader_charge_e": -0.3, "bader_charges_e": {"C1": -0.39, "H2": 0.08}, "work_function_eV": {"the_layer_alone": 4.53, "with_it": 4.35}, "wavenumbers_cm-1": "412 431 671 746 779 3025", "to_the_nearest_spectators_Å": ["C1–C(l) 3.22", "C1–C(l) 4.10", "C1–C(l) 4.12"], "structure_Å": "C1 0.00 0.00 1.23; H2 0.06 -0.01 2.33; Ir(s) 1.24 0.86 -0.09; Ir(s) -0.01 -1.54 -0.07; Ir(s) -1.40 0.81 0.00; C(l) -2.82 1.57 1.22; C(l) 4.02 -0.81 1.18; C(l) -2.73 -3.09 1.19"}, "run_times": ["a search for a fragment's layers with the learned potential PET-MAD (136 atoms): 1,180 s on 16 vCPUs (AMD EPYC).", "anneals by molecular dynamics, and relaxations with a learned potential, and not DFT (108 atoms): 118 s on one shared H100.", "relaxations with a learned potential, and not DFT, 2 runs (108 to 110 atoms): 1 s each on one shared H100.", "rev-vdW-DF2 relaxation of a slab in our DFT code, 9 runs (108 to 110 atoms): 69 to 291 s each on 16 vCPUs (AMD EPYC, Intel Xeon).", "rev-vdW-DF2 single point on a slab in our DFT code, with a search for lower electronic states, 3 runs (108 to 110 atoms): 55 to 636 s each on 16 vCPUs (AMD EPYC).", "a search for a fragment's poses with the learned potential PET-MAD (98 atoms): 98 s on 16 vCPUs (AMD EPYC).", "a search for a fragment's poses among spectators with the learned potential PET-MAD (110 atoms): 182 s on 16 vCPUs (AMD EPYC).", "r²SCAN+rVV10 single point on a slab in our DFT code, with a search for lower electronic states, 2 runs (108 to 110 atoms): 238 to 253 s each on 16 vCPUs (AMD EPYC, Intel Xeon).", "optB88-vdW single point on a slab in our DFT code, with a search for lower electronic states, 2 runs (108 to 110 atoms): 68 to 86 s each on 16 vCPUs (AMD EPYC).", "RPBE single point on a slab in our DFT code, with a search for lower electronic states, 2 runs (108 to 110 atoms): 54 to 187 s each on 16 vCPUs (AMD EPYC, Intel Xeon).", "rev-vdW-DF2 force constants of an adsorbate by finite differences in our DFT code (110 atoms): 528 s on 16 vCPUs (Intel Xeon)."]}